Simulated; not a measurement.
{"material": "Zn₀.₄₃₇₅Cd₀.₅₆₂₅S/GaAs on Ge(110)", "family": "junctions between semiconductors of different families", "design": {"substrate": "Ge", "face": "110", "first": "Zn0.4375Cd0.5625S", "second": "GaAs"}, "junction": "Zn₀.₄₃₇₅Cd₀.₅₆₂₅S/GaAs on Ge(110)", "substrate": "Ge", "face": "110", "method": "VASP. Each layer is strained to the substrate's lattice and relaxed in r²SCAN+rVV10. Its band edges are HSE06's, plus the shift that spin–orbit coupling gives the valence edge in r²SCAN. A superlattice of the two, relaxed in r²SCAN, lines them up. An alloy's conduction edge is the centre of its lowest unfolded valley. Its valence edge comes from the centre of its cell's three top levels, split again by the standard three-band formula, with its parents' calculated splitting under this strain and the cell's own strength of spin–orbit coupling.", "check_against_measurements": {"summary": "Against 14 measured junctions between families, the barrier for holes missed by 0.38 eV on average and by up to 0.75. Ten have germanium or its tin alloy as one side, six of them from one laboratory, and all ten steps came out too large in size. Only two join a III–V to a II–VI, and both came out about 0.2 eV too small. The other two, with silicon and copper chloride, came out 0.6 eV too small, and silicon-rich layers were left out of these rules after that was seen. Ten were measured on (001), where the offset depends on the interface's make-up, and all were calculated on (110). Barriers for electrons missed by 0.34 on average, their changes were no better than predicting none, and the gaps weren't scored.", "properties": {"barrier for holes": {"bar": "missed, with values 0.38 eV off on average against a bar of 0.34, though its error in a change is 0.17 where predicting no change has 0.49", "least_change_taken_as_resolved": "0.65 eV"}}, "failed": {"barrier for electrons": "an error in a change of 0.34 eV, against a bar of 0.17 and 0.33 for predicting no change"}}, "limits": "The atoms are at rest and the interfaces abrupt. Each layer is taken as coherent and uniform, whether or not it could be grown so. This method's gaps are mostly too small, by up to about 0.3 eV in cubic III–V compounds, 0.5 in cubic II–VI ones and 0.9 in ZnO, so it can close a narrow gap that is really open. Real interfaces between families mix and dope each other, which is left out. Against the centre of the top levels in cells of 256 atoms, in r²SCAN without spin–orbit coupling, an alloy's valence edge was mostly within 0.04 eV, but up to 0.12 too low in alloys of very unlike anions, whose highest, partly localised level lay up to 0.18 above it. The small cell also mixes the valleys, so the conduction edge can lie 0.3 eV above the cell's lowest level, and is then uncertain by about 0.1.", "definition": "A barrier is the step in energy that a carrier meets in passing from the first layer into the second, as the mean of the superlattice's two interfaces. For electrons it is the second layer's conduction edge less the first's, and for holes the first layer's valence edge less the second's.", "barriers_eV": {"HSE06": {"electrons": 0.321, "holes": -1.426}, "HSE06 with spin–orbit coupling": {"electrons": 0.321, "holes": -1.52}}, "alignment_as_calculated": "of type II, with electrons in the first layer and holes in the second, whose edges lie 0.98 eV apart, though its smaller barrier is near enough to zero for the method's error to change the type", "first_layer": {"material": "Zn0.4375Cd0.5625S", "cell": "one special quasirandom structure of 32 atoms", "unstrained_a_by_Vegards_law_A": 5.648, "mean_strain_in_plane_percent": 0.04, "strain_along_growth_axis_percent": -0.11, "mean_tensile_stress_in_plane_GPa": 0.3, "mean_bond_lengths_A": {"Cd–S": 2.528, "Zn–S": 2.349}, "band_gap_eV": {"HSE06": 2.519, "HSE06 with spin–orbit coupling": 2.505}, "HSE06_valleys_above_conduction_edge_eV": {"Γ": [0.0], "L": [1.67, 1.67, 1.69, 1.68], "X": [1.88, 1.88, 1.8], "Δ": [2.01, 2.01, 1.97]}, "splitting_of_top_two_valence_bands_from_its_parents_under_this_strain_eV": 0.002, "small_cells_own_highest_level_above_the_valence_edge_eV": 0.018, "structure_before_relaxing": {"cell_A": [[7.99, 0.0, 0.0], [0.0, 11.3, 0.0], [0.0, 0.0, 7.986]], "symbols": ["Zn", "S", "Zn", "S", "Cd", "S", "Cd", "S", "Zn", "S", "Zn", "S", "Cd", "S", "Zn", "S", "Zn", "S", "Cd", "S", "Cd", "S", "Cd", "S", "Cd", "S", "Zn", "S", "Cd", "S", "Cd", "S"], "positions_A": [[0.0, 0.0, 0.998], [0.0, 1.412, 2.995], [1.998, 2.825, 2.995], [1.998, 4.238, 0.998], [0.0, 0.0, 4.991], [0.0, 1.412, 6.988], [1.998, 2.825, 6.988], [1.998, 4.238, 4.991], [0.0, 5.65, 0.998], [0.0, 7.062, 2.995], [1.998, 8.475, 2.995], [1.998, 9.888, 0.998], [0.0, 5.65, 4.991], [0.0, 7.062, 6.988], [1.998, 8.475, 6.988], [1.998, 9.888, 4.991], [3.995, 0.0, 0.998], [3.995, 1.412, 2.995], [5.993, 2.825, 2.995], [5.993, 4.238, 0.998], [3.995, 0.0, 4.991], [3.995, 1.412, 6.988], [5.993, 2.825, 6.988], [5.993, 4.238, 4.991], [3.995, 5.65, 0.998], [3.995, 7.062, 2.995], [5.993, 8.475, 2.995], [5.993, 9.888, 0.998], [3.995, 5.65, 4.991], [3.995, 7.062, 6.988], [5.993, 8.475, 6.988], [5.993, 9.888, 4.991]]}, "structure_after_relaxing": {"cell_A": [[7.99, 0.0, 0.0], [0.0, 11.3, 0.0], [0.0, 0.0, 7.979]], "symbols": ["Zn", "S", "Zn", "S", "Cd", "S", "Cd", "S", "Zn", "S", "Zn", "S", "Cd", "S", "Zn", "S", "Zn", "S", "Cd", "S", "Cd", "S", "Cd", "S", "Cd", "S", "Zn", "S", "Cd", "S", "Cd", "S"], "positions_A": [[0.04, -0.078, 1.043], [0.119, 1.373, 2.871], [1.972, 2.785, 2.931], [1.877, 4.269, 1.126], [0.042, -0.054, 4.945], [0.002, 1.237, 7.102], [1.983, 2.799, 7.042], [1.995, 4.098, 4.863], [0.044, 5.733, 1.044], [0.003, 7.209, 2.866], [1.977, 8.515, 2.932], [1.997, 9.882, 1.0], [0.047, 5.73, 4.939], [0.132, 7.069, 7.103], [1.977, 8.502, 7.045], [1.977, 9.65, 4.99], [3.956, -0.065, 1.04], [3.867, 1.404, 2.864], [6.004, 2.778, 2.929], [6.116, 4.408, 1.0], [3.942, -0.064, 4.94], [3.995, 1.264, 7.1], [6.01, 2.788, 7.047], [5.992, 4.24, 4.986], [3.953, 5.701, 1.035], [3.998, 7.311, 2.964], [6.018, 8.522, 2.933], [5.994, 10.013, 1.131], [3.946, 5.718, 4.925], [3.88, 7.174, 6.984], [6.028, 8.508, 7.063], [6.0, 9.78, 4.878]]}}, "second_layer": {"material": "GaAs", "cell": "four atoms", "unstrained_a_by_Vegards_law_A": 5.651, "mean_strain_in_plane_percent": -0.02, "strain_along_growth_axis_percent": 0.01, "mean_tensile_stress_in_plane_GPa": -0.1, "mean_bond_lengths_A": {"Ga–As": 2.447}, "band_gap_eV": {"HSE06": 1.414, "HSE06 with spin–orbit coupling": 1.306}, "HSE06_valleys_above_conduction_edge_eV": {"Γ": [0.0], "L": [0.35, 0.35, 0.35, 0.35], "Δ": [0.62, 0.62, 0.62], "X": [0.65, 0.65, 0.65]}, "r2SCAN_splitting_of_top_two_valence_bands_eV": 0.001, "structure_before_relaxing": {"cell_A": [[3.995, 0.0, 0.0], [0.0, 5.65, 0.0], [0.0, 0.0, 3.996]], "symbols": ["Ga", "As", "Ga", "As"], "positions_A": [[0.0, 0.0, 0.999], [0.0, 1.412, 2.997], [1.998, 2.825, 2.997], [1.998, 4.238, 0.999]]}, "structure_after_relaxing": {"cell_A": [[3.995, 0.0, 0.0], [0.0, 5.65, 0.0], [0.0, 0.0, 3.996]], "symbols": ["Ga", "As", "Ga", "As"], "positions_A": [[0.0, 0.0, 0.999], [0.0, 1.412, 2.997], [1.998, 2.825, 2.997], [1.998, 4.238, 0.999]]}}, "superlattice_before_relaxing": {"cell_A": [[7.99, 0.0, 0.0], [0.0, 11.3, 0.0], [0.0, 0.0, 31.943]], "symbols": ["Zn", "S", "Zn", "S", "Cd", "S", "Cd", "S", "Zn", "S", "Zn", "S", "Cd", "S", "Zn", "S", "Zn", "S", "Cd", "S", "Cd", "S", "Cd", "S", "Cd", "S", "Zn", "S", "Cd", "S", "Cd", "S", "Zn", "S", "Zn", "S", "Cd", "S", "Cd", "S", "Zn", "S", "Zn", "S", "Cd", "S", "Zn", "S", "Zn", "S", "Cd", "S", "Cd", "S", "Cd", "S", "Cd", "S", "Zn", "S", "Cd", "S", "Cd", "S", "Ga", "As", "Ga", "As", "Ga", "As", "Ga", "As", "Ga", "As", "Ga", "As", "Ga", "As", "Ga", "As", "Ga", "As", "Ga", "As", "Ga", "As", "Ga", "As", "Ga", "As", "Ga", "As", "Ga", "As", "Ga", "As", "Ga", "As", "Ga", "As", "Ga", "As", "Ga", "As", "Ga", "As", "Ga", "As", "Ga", "As", "Ga", "As", "Ga", "As", "Ga", "As", "Ga", "As", "Ga", "As", "Ga", "As", "Ga", "As", "Ga", "As", "Ga", "As"], "positions_A": [[0.04, 11.222, 1.043], [0.119, 1.373, 2.871], [1.972, 2.785, 2.931], [1.877, 4.269, 1.126], [0.042, 11.246, 4.945], [0.002, 1.237, 7.102], [1.983, 2.799, 7.042], [1.995, 4.098, 4.863], [0.044, 5.733, 1.044], [0.003, 7.209, 2.866], [1.977, 8.515, 2.932], [1.997, 9.882, 1.0], [0.047, 5.73, 4.939], [0.132, 7.069, 7.103], [1.977, 8.502, 7.045], [1.977, 9.65, 4.99], [3.956, 11.235, 1.04], [3.867, 1.404, 2.864], [6.004, 2.778, 2.929], [6.116, 4.408, 1.0], [3.942, 11.236, 4.94], [3.995, 1.264, 7.1], [6.01, 2.788, 7.047], [5.992, 4.24, 4.986], [3.953, 5.701, 1.035], [3.998, 7.311, 2.964], [6.018, 8.522, 2.933], [5.994, 10.013, 1.131], [3.946, 5.718, 4.925], [3.88, 7.174, 6.984], [6.028, 8.508, 7.063], [6.0, 9.78, 4.878], [0.04, 11.222, 9.021], [0.119, 1.373, 10.85], [1.972, 2.785, 10.91], [1.877, 4.269, 9.105], [0.042, 11.246, 12.923], [0.002, 1.237, 15.081], [1.983, 2.799, 15.021], [1.995, 4.098, 12.842], [0.044, 5.733, 9.022], [0.003, 7.209, 10.845], [1.977, 8.515, 10.911], [1.997, 9.882, 8.979], [0.047, 5.73, 12.918], [0.132, 7.069, 15.082], [1.977, 8.502, 15.024], [1.977, 9.65, 12.969], [3.956, 11.235, 9.019], [3.867, 1.404, 10.843], [6.004, 2.778, 10.908], [6.116, 4.408, 8.979], [3.942, 11.236, 12.918], [3.995, 1.264, 15.079], [6.01, 2.788, 15.026], [5.992, 4.24, 12.965], [3.953, 5.701, 9.014], [3.998, 7.311, 10.943], [6.018, 8.522, 10.912], [5.994, 10.013, 9.11], [3.946, 5.718, 12.904], [3.88, 7.174, 14.962], [6.028, 8.508, 15.042], [6.0, 9.78, 12.857], [7.99, 0.0, 16.957], [7.99, 1.412, 18.955], [1.998, 2.825, 18.955], [1.998, 4.238, 16.957], [7.99, 0.0, 20.953], [7.99, 1.412, 22.951], [1.998, 2.825, 22.951], [1.998, 4.238, 20.953], [7.99, 0.0, 24.949], [7.99, 1.412, 26.947], [1.998, 2.825, 26.947], [1.998, 4.238, 24.949], [7.99, 0.0, 28.946], [7.99, 1.412, 30.944], [1.998, 2.825, 30.944], [1.998, 4.238, 28.946], [7.99, 5.65, 16.957], [7.99, 7.062, 18.955], [1.998, 8.475, 18.955], [1.998, 9.888, 16.957], [7.99, 5.65, 20.953], [7.99, 7.062, 22.951], [1.998, 8.475, 22.951], [1.998, 9.888, 20.953], [7.99, 5.65, 24.949], [7.99, 7.062, 26.947], [1.998, 8.475, 26.947], [1.998, 9.888, 24.949], [7.99, 5.65, 28.946], [7.99, 7.062, 30.944], [1.998, 8.475, 30.944], [1.998, 9.888, 28.946], [3.995, 0.0, 16.957], [3.995, 1.412, 18.955], [5.993, 2.825, 18.955], [5.993, 4.238, 16.957], [3.995, 0.0, 20.953], [3.995, 1.412, 22.951], [5.993, 2.825, 22.951], [5.993, 4.238, 20.953], [3.995, 0.0, 24.949], [3.995, 1.412, 26.947], [5.993, 2.825, 26.947], [5.993, 4.238, 24.949], [3.995, 0.0, 28.946], [3.995, 1.412, 30.944], [5.993, 2.825, 30.944], [5.993, 4.238, 28.946], [3.995, 5.65, 16.957], [3.995, 7.062, 18.955], [5.993, 8.475, 18.955], [5.993, 9.888, 16.957], [3.995, 5.65, 20.953], [3.995, 7.062, 22.951], [5.993, 8.475, 22.951], [5.993, 9.888, 20.953], [3.995, 5.65, 24.949], [3.995, 7.062, 26.947], [5.993, 8.475, 26.947], [5.993, 9.888, 24.949], [3.995, 5.65, 28.946], [3.995, 7.062, 30.944], [5.993, 8.475, 30.944], [5.993, 9.888, 28.946]]}, "superlattice_after_relaxing": {"cell_A": [[7.99, 0.0, 0.0], [0.0, 11.3, 0.0], [0.0, 0.0, 31.943]], "symbols": ["Zn", "S", "Zn", "S", "Cd", "S", "Cd", "S", "Zn", "S", "Zn", "S", "Cd", "S", "Zn", "S", "Zn", "S", "Cd", "S", "Cd", "S", "Cd", "S", "Cd", "S", "Zn", "S", "Cd", "S", "Cd", "S", "Zn", "S", "Zn", "S", "Cd", "S", "Cd", "S", "Zn", "S", "Zn", "S", "Cd", "S", "Zn", "S", "Zn", "S", "Cd", "S", "Cd", "S", "Cd", "S", "Cd", "S", "Zn", "S", "Cd", "S", "Cd", "S", "Ga", "As", "Ga", "As", "Ga", "As", "Ga", "As", "Ga", "As", "Ga", "As", "Ga", "As", "Ga", "As", "Ga", "As", "Ga", "As", "Ga", "As", "Ga", "As", "Ga", "As", "Ga", "As", "Ga", "As", "Ga", "As", "Ga", "As", "Ga", "As", "Ga", "As", "Ga", "As", "Ga", "As", "Ga", "As", "Ga", "As", "Ga", "As", "Ga", "As", "Ga", "As", "Ga", "As", "Ga", "As", "Ga", "As", "Ga", "As", "Ga", "As", "Ga", "As"], "positions_A": [[0.023, 11.203, 0.933], [0.114, 1.23, 2.864], [1.972, 2.639, 2.862], [1.881, 4.112, 1.021], [0.039, 11.089, 4.925], [-0.001, 1.094, 7.072], [1.98, 2.661, 6.967], [1.991, 3.968, 4.786], [0.028, 5.616, 0.937], [0.001, 7.046, 2.816], [1.976, 8.358, 2.884], [1.999, 9.835, 1.003], [0.041, 5.598, 4.906], [0.124, 6.927, 7.07], [1.976, 8.352, 7.018], [1.971, 9.485, 4.952], [3.975, 11.21, 0.945], [3.867, 1.257, 2.868], [5.999, 2.624, 2.881], [6.111, 4.209, 0.901], [3.937, 11.069, 4.922], [3.991, 1.121, 7.064], [6.006, 2.65, 6.986], [5.988, 4.106, 4.924], [3.963, 5.593, 0.924], [3.995, 7.152, 2.918], [6.016, 8.368, 2.825], [5.997, 9.874, 0.99], [3.943, 5.588, 4.899], [3.878, 7.025, 6.97], [6.022, 8.369, 6.99], [5.999, 9.621, 4.782], [0.034, 11.078, 8.992], [0.122, 1.21, 10.841], [1.969, 2.64, 10.853], [1.872, 4.118, 9.041], [0.049, 11.087, 12.933], [0.003, 1.222, 15.028], [2.006, 2.802, 15.004], [1.997, 3.98, 12.756], [0.035, 5.585, 8.984], [-0.001, 7.064, 10.803], [1.976, 8.366, 10.87], [1.995, 9.737, 8.944], [0.042, 5.584, 12.874], [0.115, 6.96, 15.042], [1.995, 8.394, 15.037], [1.985, 9.479, 12.939], [3.955, 11.093, 8.982], [3.864, 1.252, 10.814], [6.006, 2.621, 10.862], [6.111, 4.254, 8.933], [3.941, 11.074, 12.886], [3.994, 1.202, 15.003], [5.987, 2.786, 15.048], [5.99, 4.111, 12.897], [3.951, 5.554, 9.008], [3.996, 7.158, 10.948], [6.014, 8.377, 10.862], [5.989, 9.862, 9.052], [3.948, 5.583, 12.931], [3.881, 6.973, 15.073], [5.997, 8.417, 15.031], [6.001, 9.626, 12.808], [8.013, 0.042, 17.048], [7.996, 1.559, 18.972], [1.998, 2.973, 19.035], [1.999, 4.366, 17.051], [7.99, 0.152, 20.982], [7.993, 1.558, 22.984], [1.999, 2.969, 23.019], [1.999, 4.381, 21.027], [7.993, 0.144, 24.978], [7.993, 1.569, 26.961], [2.003, 2.974, 27.01], [2.001, 4.385, 25.01], [7.993, 0.156, 28.943], [7.991, 1.443, 30.995], [1.981, 2.856, 30.96], [2.0, 4.373, 29.028], [8.009, 5.753, 17.059], [7.993, 7.226, 19.003], [1.998, 8.636, 18.998], [1.997, 9.928, 16.934], [7.99, 5.79, 20.99], [7.992, 7.209, 22.984], [1.999, 8.623, 22.988], [1.998, 10.044, 20.994], [7.994, 5.797, 24.981], [7.994, 7.201, 26.981], [2.002, 8.613, 26.992], [1.999, 10.029, 24.992], [7.993, 5.799, 28.982], [8.002, 7.154, 31.004], [1.985, 8.576, 30.927], [1.996, 10.049, 28.98], [3.973, 0.041, 17.038], [3.991, 1.558, 18.967], [5.993, 2.978, 19.0], [5.99, 4.411, 17.036], [3.998, 0.152, 20.982], [3.997, 1.558, 22.988], [5.995, 2.968, 23.003], [5.994, 4.372, 21.008], [3.996, 0.142, 24.984], [3.998, 1.558, 26.979], [5.993, 2.974, 26.983], [5.994, 4.388, 24.99], [4.0, 0.16, 28.984], [4.002, 1.484, 31.03], [6.016, 2.868, 30.922], [5.996, 4.373, 28.991], [3.975, 5.76, 17.075], [3.994, 7.23, 19.013], [5.994, 8.632, 19.041], [5.994, 10.01, 17.05], [3.998, 5.79, 20.99], [3.997, 7.212, 22.977], [5.995, 8.623, 23.013], [5.995, 10.042, 21.028], [3.996, 5.796, 24.965], [3.997, 7.197, 26.955], [5.993, 8.611, 27.001], [5.996, 10.031, 25.008], [3.998, 5.799, 28.954], [4.001, 7.239, 30.9], [6.022, 8.58, 30.941], [6.002, 10.043, 28.986]]}, "run_times": ["r²SCAN+rVV10 relaxation of a strained layer in VASP, 2 runs (4 to 32 atoms): 59 to 2,547 s each on 16 vCPUs (AMD EPYC).", "r²SCAN and HSE06 levels of a strained layer in VASP, 2 runs (4 to 32 atoms): 190 to 1,306 s each on 16 vCPUs (AMD EPYC).", "r²SCAN levels of a strained layer, without and with spin–orbit coupling, in VASP, 2 runs (4 to 32 atoms): 41 to 821 s each on 16 vCPUs (AMD EPYC, Intel Xeon).", "r²SCAN relaxation of the superlattice in VASP (128 atoms): 2,943 s on 60 vCPUs (AMD EPYC)."]}